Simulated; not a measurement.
{"formula": "C8H15FN6O4S", "space_group": "P-1", "property": "Bader charges", "method": {"name": "r²SCAN+rVV10, with Bader's analysis of the density", "program": "our DFT code", "known_error": "In our tests on over 100 crystals, our DFT code's and VASP's mean charges of an element differed by 0.01 e in the median, and by about 0.3 e at most, in perchlorates, where our DFT code's match a calculation with all the electrons."}, "notes": ["Sites are numbered by element in the order of the structure's list, and are given only where an element's atoms differ by 0.05 e or more.", "A Bader charge is not an oxidation state: in a salt it's usually smaller, and in an alloy it also counts how the atoms share the space.", "Our own script averages the atoms' charges, and gives any maximum of the density on a bond between two like atoms of a non-metal or metalloid to those atoms.", "The remaining notes are on the crystal's structure and ground state.", "In a crystal of molecules, the gap in r²SCAN+rVV10 was typically 35 to 45% narrower than by G₀W₀ in our tests."], "structure": {"cell": {"a": 8.345, "b": 8.386, "c": 10.493, "alpha": 111.85, "beta": 95.81, "gamma": 104.56}, "sites": [["C", "2i", 0.0543, 0.1395, 0.4148], ["C", "2i", 0.1688, 0.1912, 0.0719], ["C", "2i", 0.1936, 0.6296, 0.1992], ["C", "2i", 0.2478, 0.2741, 0.8874], ["C", "2i", 0.2801, 0.9207, 0.5759], ["C", "2i", 0.3254, 0.1792, 0.102], ["C", "2i", 0.4038, 0.5642, 0.3411], ["C", "2i", 0.4484, 0.2224, 0.0252], ["H", "2i", 0.0159, -0.0061, 0.3513], ["H", "2i", 0.0449, 0.4168, 0.7709], ["H", "2i", 0.0161, 0.2579, 0.9416], ["H", "2i", 0.0849, 0.1723, 0.527], ["H", "2i", 0.0971, 0.5188, 0.3265], ["H", "2i", 0.0702, 0.1667, 0.1287], ["H", "2i", 0.1623, 0.211, 0.3856], ["H", "2i", 0.2471, 0.888, 0.464], ["H", "2i", 0.2926, 0.0614, 0.6397], ["H", "2i", 0.313, 0.7476, 0.0045], ["H", "2i", 0.3502, 0.8116, 0.867], ["H", "2i", 0.3551, 0.3906, 0.6994], ["H", "2i", 0.3961, 0.8904, 0.6001], ["H", "2i", 0.3908, 0.4692, 0.566], ["H", "2i", 0.4418, 0.6662, 0.188], ["O", "2i", 0.1612, 0.8458, 0.7779], ["O", "2i", 0.1726, 0.6953, 0.1121], ["O", "2i", 0.2026, 0.3092, 0.7854], ["O", "2i", 0.3048, 0.5122, 0.4091], ["N", "2i", 0.0682, 0.5632, 0.2523], ["N", "2i", 0.1314, 0.2399, 0.9655], ["N", "2i", 0.3541, 0.6248, 0.2416], ["N", "2i", 0.4051, 0.2683, 0.9201], ["N", "2i", 0.3949, 0.78, 0.9452], ["N", "2i", 0.4346, 0.4321, 0.6415], ["S", "2i", 0.1159, 0.7777, 0.6198], ["F", "2i", 0.371, 0.1333, 0.2072]], "relaxed_in": "r²SCAN+rVV10", "starting_structure": "a measured one from the Crystallography Open Database"}, "values": {"mean_charges_e": {"C": 0.98, "H": 0.32, "O": -1.3, "N": -1.34, "S": 1.3, "F": -0.68}, "charges_of_unlike_sites_e": {"C1": -0.22, "C2": 0.51, "C3": 2.01, "C4": 1.95, "C5": -0.2, "C6": 0.56, "C7": 2.0, "C8": 1.24, "H1": 0.08, "H2": 0.52, "H3": 0.53, "H4": 0.08, "H5": 0.49, "H6": 0.17, "H7": 0.1, "H8": 0.06, "H9": 0.09, "H10": 0.52, "H11": 0.51, "H12": 0.52, "H13": 0.08, "H14": 0.5, "H15": 0.51, "O1": -1.35, "O2": -1.27, "O3": -1.29, "O4": -1.28}, "mean_basin_volumes_Å3": {"C": 7.2, "H": 4.1, "O": 17.0, "N": 15.3, "S": 16.7, "F": 16.6}}, "ground_state": {"method": "r²SCAN+rVV10", "program": "our DFT code", "energy_above_hull_meV_per_atom": 152, "magnetic_order": "none"}, "notes_on_the_results": {"notes": ["The basins leave out 3% of the cell, where the density is under 0.001 electrons per bohr³.", "The remaining notes are on the crystal's structure and ground state.", "Its volume ends 7% smaller than in the measured structure from which it began. The calculation leaves out thermal and zero-point expansion."]}, "run_times": {"this_property": ["Our DFT code, r²SCAN+rVV10 single point with Bader charges (70 atoms, 72 k-points): 63 s on 16 vCPUs (Intel Xeon)."]}}